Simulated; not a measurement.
{"formula": "Al2GeO4F2", "space_group": "Pnma", "property": "electric field gradients and quadrupole couplings", "method": {"name": "r²SCAN", "program": "dft", "known_error": "In our tests on 74 crystals, 83 quadrupole couplings of various elements lay typically 10% from the measured ones, and within 25% four times in five, though small ones can be far off."}, "notes": ["The gradients are for atoms at rest. Vzz is the tensor's principal value of largest size. A coupling is the size of eQVzz/h, for the isotope's tabulated quadrupole moment Q (Stone, IAEA, INDC(NDS)-0833, 2021). A site's number counts its element's sites in the structure's order.", "The remaining notes are on the crystal's structure and ground state.", "The gap in r²SCAN is typically 20 to 30% too narrow, by our tests."], "caution": "Some of these results are doubtful; see the notes after them.", "structure": {"cell": {"a": 8.988, "b": 8.529, "c": 4.758}, "sites": [["Al", "8d", 0.131, 0.082, 0.093], ["Ge", "4c", 0.4399, 0.25, 0.9003], ["O", "4c", 0.0345, 0.25, 0.2786], ["O", "4c", 0.2462, 0.25, 0.9563], ["O", "8d", 0.0088, 0.5838, 0.2063], ["F", "8d", 0.249, 0.5534, 0.8959]], "relaxed_in": "r²SCAN", "starting_structure": "a measured one from the Crystallography Open Database"}, "values": {"sites": {"Al": {"Vzz_1e21_V_per_m2": -1.03, "asymmetry": 0.08, "Vzz_axis": "towards a neighbouring O", "isotope": "27Al", "quadrupole_coupling_size_MHz": 3.65, "highest_NQR_line_MHz": 1.09}, "Ge": {"Vzz_1e21_V_per_m2": -1.96, "asymmetry": 0.33, "isotope": "73Ge", "quadrupole_coupling_size_MHz": 9.31, "highest_NQR_line_MHz": 1.54}, "O1": {"Vzz_1e21_V_per_m2": 10.1, "asymmetry": 0.82, "isotope": "17O", "quadrupole_coupling_size_MHz": 6.23, "highest_NQR_line_MHz": 1.7}, "O2": {"Vzz_1e21_V_per_m2": 10.2, "asymmetry": 0.65, "isotope": "17O", "quadrupole_coupling_size_MHz": 6.29, "highest_NQR_line_MHz": 1.76}, "O3": {"Vzz_1e21_V_per_m2": 9.74, "asymmetry": 0.75, "isotope": "17O", "quadrupole_coupling_size_MHz": 6.03, "highest_NQR_line_MHz": 1.66}, "F": {"Vzz_1e21_V_per_m2": 10.5, "asymmetry": 0.12}}}, "ground_state": {"method": "r²SCAN", "program": "dft", "energy_above_hull_meV_per_atom": 0, "magnetic_order": "none"}, "notes_on_the_results": {"notes": ["Among the atoms of Al, Vzz lies along 4 different directions.", "By Löwdin's projections, Al's p orbital along the axis of Vzz holds 0.41 electrons, and the two across it 0.38 each on average. These counts move charge from anions to cations, so they compare only between sites with like neighbours, and to about 0.03 electron. In our tests an imbalance of under 0.2 electron followed the gradient poorly.", "Where the asymmetry is near 1, Vzz's sign and axis say little."]}, "run_times": {"this_property": ["r²SCAN single point with electric field gradients (36 atoms, 108 k-points): 8 s on 16 vCPUs (AMD EPYC).", "r²SCAN single point (36 atoms, 108 k-points): 14 s on 16 vCPUs (AMD EPYC).", "Together these used 5.9 vCPU-minutes."]}}